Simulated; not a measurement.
{"property": "adsorption energy beyond DFT", "adsorbate": "NH2", "adsorbate_name": "amino radical", "adsorbate_formula": "H2N", "surface": "bare Mo(110)", "series": ["Adsorption of NHx on bare Mo(110), changing the number of H", "Adsorption of the radicals CH3, NH2, OH and F on bare Mo(110), changing the element", "Adsorption of NH2 on the close-packed faces of bare metals, changing the metal", "Adsorption of NH2 on the metals, nitrides and oxides that meet in selective deposition, changing the surface"], "definition": "The energy of the slab with one adsorbate, less those of the relaxed clean slab and the free adsorbate, so that a negative one means binding. It has no zero-point, thermal or spin–orbit term.", "slab": "The slab was cut from the bulk crystal, with 4 atomic layers. The lowest 2 are held at the bulk's places. Its cell has 64 Mo, and one adsorbate on one side, which is 0.89 per nm².", "structures": "A value beyond DFT is from single points on r²SCAN+rVV10's lattice and structures, and not at its own minimum. The structure with the adsorbate is the lowest found in which it stays whole, from poses that learned potentials proposed. Its N is bonded to 2 Mo of the surface.", "methods": {"RPA": "Exact exchange and the RPA's correlation on PBEsol's orbitals, with PAW, cutoffs of 570 eV for the orbitals and 200 eV for the response, and the DFT code's own corrections for that cutoff and for the mesh. It takes the whole slab, without spin, in a cell 22 Å high, with a shifted 2×2 mesh, and the free adsorbate in a box, spin-polarised, with 1 unpaired electron. The slab has Fermi–Dirac smearing of 0.1 eV.", "the functionals": "Plane-wave PAW DFT, with a dipole correction and Gaussian smearing of 0.2 eV, extrapolated to none. r²SCAN+rVV10 relaxed the slabs at a cutoff of 570 eV with a Γ-centred 3×3 mesh. rev-vdW-DF2, vdW-DF2 and RPBE each relaxed the lowest structure and its references again, with no search of its own (so a looser form may be lower in it) and with the slab scaled to its own lattice, at 510 eV (570 for vdW-DF2). The free adsorbate is in a box, at Γ with 0.01 eV of smearing. The DFT code's cutoffs are the middle of a smooth edge, and its single points have its search for lower electronic states. The slab's runs have no spin, and that with the adsorbate was tested for a magnetic state."}, "known_errors": {"beyond DFT": "This sort of face and adsorbate is unchecked against measurements. Against 14 measured energies of H, O, I, CH₃, CO and NO on late transition metals, RPA erred by 0.12 eV (6%) on average, which met our marks; r²SCAN+rVV10 erred by 0.54 eV (27%) in the same cases. In tests of convergence alone, a finer mesh or a higher response cutoff moved the RPA by 0.01 eV (1%) on average.", "the functionals": "Against 21 measured energies of atoms, CH₃, CO and NO on late transition metals, most at a higher coverage than ours, r²SCAN+rVV10 failed our check. It missed them by 0.55 eV on average (23% of their mean), always binding too strongly, and changes between like cases by 0.14 eV (38%). The other methods' errors in the energies were 20% in rev-vdW-DF2, 8% in vdW-DF2 and 8% in RPBE. For CO and NO alone r²SCAN+rVV10's error was 51%, and it put CO on another site on 4 of 5 metals where it is measured on top. Against the RPA on its own structures, on Cu, Ru, Mo and TiN, r²SCAN+rVV10 bound molecules more strongly by 0.42 eV on average (44%, in 38 cases), and atoms and radicals by 0.45 eV (12%, in 17). rev-vdW-DF2 did so by 21% and 13%. In 70 random cases, two searches that were at least as thorough as this one differed by over 0.05 eV in five (by up to 1.2 eV, or about 50%), and in a sixth only one of them found a minimum with the molecule whole. So a lower structure is missed in a few per cent or more. In 25 cases, 1.3 to 2 times the area moved the energy by 0.02 eV on average (1%), and 0.19 at most. On ten metallic faces two more held layers moved CO's and O's energies by 0.06 eV on average (2%), and by 0.13 at most."}, "adsorption_energy_eV": {"RPA": -3.56, "r²SCAN+rVV10": -3.79, "rev-vdW-DF2": -3.85, "vdW-DF2": -3.34, "RPBE": -3.24}, "agreement": "All the methods agree on the sign.", "structure": {"about": "In Å, from the slab's nearest atom, with z along the outward normal.", "cell_ang": [[10.891, 0.0, 0.0], [-3.63, 10.268, 0.0], [0.0, 0.0, 24.0]], "adsorbate": ["N 1.36 -0.04 1.68", "H 1.31 0.78 2.29", "H 1.42 -0.85 2.29"], "nearest_atoms_of_the_slab": ["Mo 0.00 0.00 0.00", "Mo 2.72 -0.08 0.00", "Mo 1.82 2.58 -0.13", "Mo 0.90 -2.65 -0.13", "Mo -0.90 2.54 -0.10", "Mo 3.62 -2.61 -0.10", "Mo 1.80 -1.31 -2.21", "Mo 0.92 1.23 -2.21", "Mo 4.55 2.52 -0.09", "Mo -1.83 -2.60 -0.09"]}, "run_times": ["the RPA on PBEsol's orbitals, in the DFT code, 2 runs (64 to 67 atoms): 167 to 188 s each on one H200.", "the RPA on PBEsol's orbitals, for the free adsorbate, in the DFT code (3 atoms): 16 s on one H100."]}